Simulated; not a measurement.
{"formula": "La3NiPt", "space_group": "C2/m", "property": "relaxed structure and formation energy", "method": {"name": "r²SCAN", "program": "our DFT code", "known_error": "On alloys and other crystals with few anions or none in our tests, it missed measured formation enthalpies by 0.05 eV per atom and volumes by 1.5% on average. Its competing phases and elements may have used any of our builds. Put on one zero, their energies agreed within 0.13 meV per atom in nine of ten, but about one magnetic run in fifty ended in another state."}, "notes": ["A learned potential took the relaxation's first steps, and DFT finished it. No distortion of lower symmetry was looked for, except any that an order of spins or orbitals brings, so the crystal may be unstable against one.", "The values with spin–orbit coupling rest on a further run, with no atom moved and the spins started along c. All the others leave it out. In our tests on six compounds, our DFT code and VASP differed by 0.01 eV per atom on average in the coupling's effect on the formation energy.", "The hull is built from a list of measured and predicted phases of these elements, in the same method. Most of those were relaxed by a learned potential and then loosely by DFT, which in a few left the potential's cell as it was.", "In our tests the cohesive energies of 22 transition metals missed by 0.4 eV per atom on average, and a compound carries its elements' errors in proportion.", "The states at the Fermi level are averaged over about 0.1 eV.", "A label such as La1 counts that element's sites, in the structure's order.", "The formation energy is relative to double hcp La, ferromagnetic fcc Ni and fcc Pt."], "caution": "Some of these results are doubtful; see the notes after them.", "values": {"formation_energy_eV_per_atom": -0.599, "energy_above_hull_meV_per_atom": 57, "cohesive_energy_eV_per_atom": 5.02, "band_gap_eV": 0.0, "states_at_fermi_level_per_eV_per_atom": 0.91, "unenhanced_sommerfeld_coefficient_mJ_per_K2_per_mol_of_atoms": 2.14, "density_g_per_cm3": 8.09, "volume_Å3_per_atom": 27.52, "magnetic_order": "ferromagnetic", "kind_of_order_is_decided_in_this_method": true, "net_moment_μB_per_formula_unit": 0.43, "formation_energy_with_spin_orbit_eV_per_atom": -0.588, "band_gap_with_spin_orbit_eV": 0.0, "states_at_fermi_level_with_spin_orbit_per_eV_per_atom": 0.91, "dimensions_of_bonding": 3, "is_polar": false, "nearest_neighbours_Å": {"Ni–Ni": 2.63, "La–Ni": 2.74, "La–Pt": 2.91}, "neighbours": {"La1": "4 Pt (2 at 3.07 and 2 at 3.08 Å) and 10 La (2 at 3.38 to 3.42 and 8 at 3.87 to 4.10 Å)", "La2": "2 Pt at 2.91 Å, 3 Ni (2 at 3.01 and 1 at 3.27 Å) and 11 La at 3.78 to 4.15 Å [1 more Ni at 3.84 Å]", "La3": "3 Ni (2 at 2.74 and 1 at 3.04 Å), 2 Pt at 3.52 and 3.76 Å and 9 La at 3.78 to 4.00 Å", "Ni": "2 Ni at 2.63 Å and 6 La at 2.74 to 3.27 Å", "Pt": "8 La (6 at 2.91 to 3.08 and 2 at 3.52 to 3.76 Å) and 1 Pt at 3.18 Å"}, "lowest_mixture_of_other_formulas": [{"formula": "La7Pt3", "space_group": "P6_3mc", "share_of_atoms": 0.444, "formation_energy_eV_per_atom": -0.844, "structure_is_from": "the Materials Project"}, {"formula": "LaNi", "space_group": "Cmcm", "share_of_atoms": 0.4, "formation_energy_eV_per_atom": -0.264, "structure_is_from": "the Materials Project"}, {"formula": "La4Pt3", "space_group": "R-3c", "share_of_atoms": 0.156, "formation_energy_eV_per_atom": -1.126, "structure_is_from": "Alexandria"}], "energy_above_that_mixture_meV_per_atom": 57}, "structure": {"cell": {"a": 20.672, "b": 3.998, "c": 6.804, "beta": 101.76}, "sites": [["La", "4i", -0.0015, 0, 0.2505], ["La", "4i", 0.1834, 0, 0.1191], ["La", "4i", 0.3577, 0, 0.4268], ["Ni", "4i", 0.2347, 0, 0.6073], ["Pt", "4i", 0.4213, 0, 0.947]], "relaxed_in": "r²SCAN", "before_relaxation": {"source": "a calculated one from the Alexandria database", "space_group": "C2/m", "cell": {"a": 20.601, "b": 4.015, "c": 6.748, "beta": 99.8}, "sites": [["La", "4i", 0.0018, 0, 0.2534], ["La", "4i", 0.1833, 0, 0.1201], ["La", "4i", 0.3594, 0, 0.4157], ["Ni", "4i", 0.2353, 0, 0.609], ["Pt", "4i", 0.4212, 0, 0.9641]]}}, "notes_on_the_results": {"notes": ["Another structure of this formula, one from Alexandria in space group P2_1/m, lies 22 meV per atom below the crystal. That structure has a formation energy of −0.620 eV per atom and 27.1 Å³ per atom, and is listed with 10 atoms in its primitive cell. On its own mesh of k-points, that structure's gap is zero in r²SCAN.", "DFT often gives a metal weak moments that the real one lacks, so this one's may not be real."]}, "run_times": {"relaxation_and_ground_state": ["The learned potential PET-OMat, first guess at the structure, which DFT may not use (10 atoms): 8 s on 4 vCPUs (AMD EPYC).", "Our DFT code, r²SCAN single point, 2 runs (10 atoms): 35 s (135 k-points, light settings) and 93 s (36 k-points, spin-polarised) on 4 vCPUs (Intel Xeon).", "Our DFT code, r²SCAN single point, 12 runs (10 atoms): from 10 s (135 k-points, spin-polarised, light settings) to 88 s (405 k-points, spin-polarised) on 16 vCPUs, summing to 6.8 min.", "Our DFT code, r²SCAN relaxation, 2 runs (10 atoms, 150 k-points, 7 steps): 45 s and 59 s (spin-polarised) on 16 vCPUs.", "Our DFT code, r²SCAN single point with band energies (10 atoms, 405 k-points, bands at 254 k-points, spin-polarised): 2.3 min on 16 vCPUs (Intel Xeon).", "Our DFT code, r²SCAN single point with density of states (10 atoms, 100 k-points, 800-point k-mesh for the density of states, spin-polarised): 44 s on 16 vCPUs (Intel Xeon).", "Our DFT code, r²SCAN+SOC single point with density of states (10 atoms, 100 k-points, 800-point k-mesh for the density of states): 5.2 min on 16 vCPUs (Intel Xeon).", "Together these used 4.6 vCPU-hours."]}}